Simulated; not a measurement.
{"material": "amorphous Hf₀.₇Nb₀.₃O₂.₁₅ on GaN", "family": "amorphous insulators on GaN and silicon carbide", "design": {"channel": "GaN", "host": "Hf", "guest": "Nb", "share": 0.3, "nitrogen": 0}, "what": "one periodic stack of amorphous Hf₀.₇Nb₀.₃O₂.₁₅ and GaN(0001), with two interfaces", "formula": "Ga120Hf23Nb10H18N120O80", "method": "Quenched from the melt with the learned potential PET-MAD, and partly relaxed in r²SCAN with the channel's inner planes held. The barriers use this stack's line-up, HSE06 edges for the channel, and dielectric-dependent PBE0 edges for the vibrating glass. The channel is two mirrored halves, whose backs are capped with hydrogen and face each other across a gap.", "check_against_measurements": {"summary": "Barriers for holes were compared with 18 photoemission values from three groups, mostly of simple oxides on GaN. A change of insulator within one group's values was 0.63 eV off, against 1.03 eV for predicting no change, but among the metal oxides alone it was hardly better than predicting no change. Barriers for electrons failed the same check (1.6 eV off, no better than no change), and oxynitrides, the interface's own dipole and the other properties are unchecked.", "properties": {"barrier for holes": {"bar": "missed, with an error in a change of 0.63 eV, where 0.5 was allowed and predicting no change gives 1.03", "least_change_taken_as_resolved": "0.65 eV"}}, "failed": {"barrier for electrons": "an error in a change of 1.63 eV, against a bar of 0.50 and 1.60 for predicting no change"}}, "known_limit": "Against 12 measured cases on GaN and SiC, ten of this method's conduction edges were within about 0.8 eV, as often high as low. MgO's was about 3 eV too low, and that of an oxide of Al and Ti 1.5 eV too high. So a change in the barrier for electrons between insulators was no better than predicting none.", "caveats": ["By our own rule, a cell is partly crystallised if its cations' strongest Bragg peak is over half a perfect crystal's. Glassy ones have 0.15 to 0.4 of it, and some lie between.", "The hybrid's gaps of these glasses can miss those of real films by about 2 eV either way. Silica's is 9.9 eV against a measured 8.9 (Afanas'ev and Stesmans, 2000), and MgO's barriers on GaN are 2.3 eV for holes and 0.1 for electrons, against a measured 1.2 and 2.8 (Supardan and colleagues, 2019)."], "against_photoemission": "This very pair wasn't compared. In the check's HfO₂ on GaN, the barrier for holes is 0.31 eV above the median of 2 series of measurements (whose values span 1.3 eV). This design may miss by another amount.", "quench_ps": 13.8, "partly_crystallised": false, "strongest_bragg_peak_of_the_cations": 0.319, "barriers_ev": {"electrons": 1.532, "holes": 0.889}, "r2scan_gap_at_one_k_point_ev": 2.313, "largest_force_left_ev_angstrom": 0.076, "structure_from_learned_potential": {"lattice_angstrom": [[9.567, 5.524, 0.0], [-9.567, 5.524, 0.0], [0.0, 0.0, 47.119]], "sites_fractional": [["Ga", 0.0018, 0.4992, 0.596], ["Ga", 0.1647, 0.8348, 0.5951], ["Ga", 0.0023, 0.0049, 0.5924], ["Ga", 0.1628, 0.3319, 0.5983], ["Ga", 0.3329, 0.6678, 0.5969], ["Ga", 0.3251, 0.163, 0.5989], ["Ga", 0.4988, 0.5006, 0.5949], ["Ga", 0.6615, 0.8329, 0.5925], ["Ga", 0.4936, 0.0029, 0.5974], ["Ga", 0.6659, 0.3328, 0.5893], ["Ga", 0.8336, 0.6701, 0.5956], ["Ga", 0.8341, 0.1679, 0.5953], ["N", 0.1667, 0.6672, 0.5828], ["N", 0.3302, 0.0031, 0.5818], ["N", 0.1692, 0.1722, 0.5815], ["N", 0.3302, 0.4992, 0.583], ["N", 0.4954, 0.8373, 0.5823], ["N", 0.4961, 0.3305, 0.5836], ["N", 0.6647, 0.665, 0.5809], ["N", 0.8302, 0.0007, 0.5811], ["N", 0.6643, 0.165, 0.5822], ["N", 0.8338, 0.5016, 0.5827], ["N", 0.9995, 0.8344, 0.581], ["N", 0.9999, 0.3334, 0.5816], ["Ga", 0.1673, 0.667, 0.5409], ["Ga", 0.3329, 0.0009, 0.5408], ["Ga", 0.168, 0.1685, 0.5405], ["Ga", 0.3317, 0.4995, 0.5411], ["Ga", 0.4983, 0.8338, 0.5406], ["Ga", 0.4971, 0.3322, 0.5403], ["Ga", 0.6667, 0.6662, 0.5399], ["Ga", 0.8332, 0.0005, 0.5398], ["Ga", 0.6662, 0.1643, 0.54], ["Ga", 0.8353, 0.5018, 0.54], ["Ga", 0.0006, 0.8336, 0.54], ["Ga", 0.0009, 0.3333, 0.5406], ["N", 0.0, 0.5, 0.5268], ["N", 0.1667, 0.8333, 0.5268], ["N", 0.0, 0.0, 0.5268], ["N", 0.1667, 0.3333, 0.5268], ["N", 0.3333, 0.6667, 0.5268], ["N", 0.3333, 0.1667, 0.5268], ["N", 0.5, 0.5, 0.5268], ["N", 0.6667, 0.8333, 0.5268], ["N", 0.5, 0.0, 0.5268], ["N", 0.6667, 0.3333, 0.5268], ["N", 0.8333, 0.6667, 0.5268], ["N", 0.8333, 0.1667, 0.5268], ["Ga", 0.0, 0.5, 0.4852], ["Ga", 0.1667, 0.8333, 0.4852], ["Ga", 0.0, 0.0, 0.4852], ["Ga", 0.1667, 0.3333, 0.4852], ["Ga", 0.3333, 0.6667, 0.4852], ["Ga", 0.3333, 0.1667, 0.4852], ["Ga", 0.5, 0.5, 0.4852], ["Ga", 0.6667, 0.8333, 0.4852], ["Ga", 0.5, 0.0, 0.4852], ["Ga", 0.6667, 0.3333, 0.4852], ["Ga", 0.8333, 0.6667, 0.4852], ["Ga", 0.8333, 0.1667, 0.4852], ["N", 0.1667, 0.6667, 0.4716], ["N", 0.3333, 1.0, 0.4716], ["N", 0.1667, 0.1667, 0.4716], ["N", 0.3333, 0.5, 0.4716], ["N", 0.5, 0.8333, 0.4716], ["N", 0.5, 0.3333, 0.4716], ["N", 0.6667, 0.6667, 0.4716], ["N", 0.8333, 1.0, 0.4716], ["N", 0.6667, 0.1667, 0.4716], ["N", 0.8333, 0.5, 0.4716], ["N", 0.0, 0.8333, 0.4716], ["N", 1.0, 0.3333, 0.4716], ["Ga", 0.1667, 0.6667, 0.4301], ["Ga", 0.3333, 1.0, 0.4301], ["Ga", 0.1667, 0.1667, 0.4301], ["Ga", 0.3333, 0.5, 0.4301], ["Ga", 0.5, 0.8333, 0.4301], ["Ga", 0.5, 0.3333, 0.4301], ["Ga", 0.6667, 0.6667, 0.4301], ["Ga", 0.8333, 1.0, 0.4301], ["Ga", 0.6667, 0.1667, 0.4301], ["Ga", 0.8333, 0.5, 0.4301], ["Ga", 0.0, 0.8333, 0.4301], ["Ga", 1.0, 0.3333, 0.4301], ["N", 0.0, 0.5, 0.4165], ["N", 0.1667, 0.8333, 0.4165], ["N", 0.0, 0.0, 0.4165], ["N", 0.1667, 0.3333, 0.4165], ["N", 0.3333, 0.6667, 0.4165], ["N", 0.3333, 0.1667, 0.4165], ["N", 0.5, 0.5, 0.4165], ["N", 0.6667, 0.8333, 0.4165], ["N", 0.5, 0.0, 0.4165], ["N", 0.6667, 0.3333, 0.4165], ["N", 0.8333, 0.6667, 0.4165], ["N", 0.8333, 0.1667, 0.4165], ["Ga", 0.0, 0.5, 0.375], ["Ga", 0.1667, 0.8333, 0.375], ["Ga", 0.0, 0.0, 0.375], ["Ga", 0.1667, 0.3333, 0.375], ["Ga", 0.3333, 0.6667, 0.375], ["Ga", 0.3333, 0.1667, 0.375], ["Ga", 0.5, 0.5, 0.375], ["Ga", 0.6667, 0.8333, 0.375], ["Ga", 0.5, 0.0, 0.375], ["Ga", 0.6667, 0.3333, 0.375], ["Ga", 0.8333, 0.6667, 0.375], ["Ga", 0.8333, 0.1667, 0.375], ["N", 0.1667, 0.6667, 0.3614], ["N", 0.3333, 1.0, 0.3614], ["N", 0.1667, 0.1667, 0.3614], ["N", 0.3333, 0.5, 0.3614], ["N", 0.5, 0.8333, 0.3614], ["N", 0.5, 0.3333, 0.3614], ["N", 0.6667, 0.6667, 0.3614], ["N", 0.8333, 1.0, 0.3614], ["N", 0.6667, 0.1667, 0.3614], ["N", 0.8333, 0.5, 0.3614], ["N", 0.0, 0.8333, 0.3614], ["N", 1.0, 0.3333, 0.3614], ["H", 0.3333, 1.0, 0.3398], ["H", 0.1667, 0.1667, 0.3398], ["H", 0.3333, 0.5, 0.3398], ["H", 0.5, 0.8333, 0.3398], ["H", 0.6667, 0.6667, 0.3398], ["H", 0.6667, 0.1667, 0.3398], ["H", 0.8333, 0.5, 0.3398], ["H", 0.0, 0.8333, 0.3398], ["H", 1.0, 0.3333, 0.3398], ["Ga", 0.0029, 0.5029, 0.9987], ["Ga", 0.1693, 0.8329, 0.9986], ["Ga", 0.0022, 0.0004, 0.0013], ["Ga", 0.1686, 0.3349, 0.9994], ["Ga", 0.3327, 0.6672, 0.9975], ["Ga", 0.3395, 0.167, 0.0001], ["Ga", 0.5001, 0.4986, 0.0008], ["Ga", 0.6683, 0.8335, 0.999], ["Ga", 0.5026, 0.0003, 0.0035], ["Ga", 0.67, 0.3377, 0.0007], ["Ga", 0.8397, 0.6704, 0.9999], ["Ga", 0.8365, 0.173, 0.0037], ["N", 0.1685, 0.6677, 0.0126], ["N", 0.3327, 0.9982, 0.014], ["N", 0.1715, 0.1691, 0.0126], ["N", 0.3344, 0.5026, 0.0132], ["N", 0.4997, 0.8292, 0.0135], ["N", 0.5021, 0.3342, 0.0144], ["N", 0.6695, 0.6672, 0.0124], ["N", 0.8348, 0.0018, 0.0139], ["N", 0.6676, 0.1711, 0.0151], ["N", 0.8378, 0.5027, 0.0137], ["N", 0.0056, 0.8352, 0.0141], ["N", 0.0054, 0.339, 0.0142], ["Ga", 0.1672, 0.6669, 0.0543], ["Ga", 0.3321, 0.9993, 0.0553], ["Ga", 0.1677, 0.1675, 0.0547], ["Ga", 0.3333, 0.5008, 0.0546], ["Ga", 0.4995, 0.8313, 0.0549], ["Ga", 0.5003, 0.3333, 0.0554], ["Ga", 0.6674, 0.6668, 0.0546], ["Ga", 0.8332, 0.9994, 0.0553], ["Ga", 0.6666, 0.1679, 0.056], ["Ga", 0.8345, 0.5005, 0.0549], ["Ga", 0.0012, 0.8332, 0.0551], ["Ga", 0.0018, 0.3354, 0.0553], ["N", 0.0, 0.5, 0.0687], ["N", 0.1667, 0.8333, 0.0687], ["N", 0.0, 0.0, 0.0687], ["N", 0.1667, 0.3333, 0.0687], ["N", 0.3333, 0.6667, 0.0687], ["N", 0.3333, 0.1667, 0.0687], ["N", 0.5, 0.5, 0.0687], ["N", 0.6667, 0.8333, 0.0687], ["N", 0.5, 0.0, 0.0687], ["N", 0.6667, 0.3333, 0.0687], ["N", 0.8333, 0.6667, 0.0687], ["N", 0.8333, 0.1667, 0.0687], ["Ga", 0.0, 0.5, 0.1102], ["Ga", 0.1667, 0.8333, 0.1102], ["Ga", 0.0, 0.0, 0.1102], ["Ga", 0.1667, 0.3333, 0.1102], ["Ga", 0.3333, 0.6667, 0.1102], ["Ga", 0.3333, 0.1667, 0.1102], ["Ga", 0.5, 0.5, 0.1102], ["Ga", 0.6667, 0.8333, 0.1102], ["Ga", 0.5, 0.0, 0.1102], ["Ga", 0.6667, 0.3333, 0.1102], ["Ga", 0.8333, 0.6667, 0.1102], ["Ga", 0.8333, 0.1667, 0.1102], ["N", 0.1667, 0.6667, 0.1238], ["N", 0.3333, 1.0, 0.1238], ["N", 0.1667, 0.1667, 0.1238], ["N", 0.3333, 0.5, 0.1238], ["N", 0.5, 0.8333, 0.1238], ["N", 0.5, 0.3333, 0.1238], ["N", 0.6667, 0.6667, 0.1238], ["N", 0.8333, 1.0, 0.1238], ["N", 0.6667, 0.1667, 0.1238], ["N", 0.8333, 0.5, 0.1238], ["N", 0.0, 0.8333, 0.1238], ["N", 1.0, 0.3333, 0.1238], ["Ga", 0.1667, 0.6667, 0.1654], ["Ga", 0.3333, 1.0, 0.1654], ["Ga", 0.1667, 0.1667, 0.1654], ["Ga", 0.3333, 0.5, 0.1654], ["Ga", 0.5, 0.8333, 0.1654], ["Ga", 0.5, 0.3333, 0.1654], ["Ga", 0.6667, 0.6667, 0.1654], ["Ga", 0.8333, 1.0, 0.1654], ["Ga", 0.6667, 0.1667, 0.1654], ["Ga", 0.8333, 0.5, 0.1654], ["Ga", 0.0, 0.8333, 0.1654], ["Ga", 1.0, 0.3333, 0.1654], ["N", 0.0, 0.5, 0.1789], ["N", 0.1667, 0.8333, 0.1789], ["N", 0.0, 0.0, 0.1789], ["N", 0.1667, 0.3333, 0.1789], ["N", 0.3333, 0.6667, 0.1789], ["N", 0.3333, 0.1667, 0.1789], ["N", 0.5, 0.5, 0.1789], ["N", 0.6667, 0.8333, 0.1789], ["N", 0.5, 0.0, 0.1789], ["N", 0.6667, 0.3333, 0.1789], ["N", 0.8333, 0.6667, 0.1789], ["N", 0.8333, 0.1667, 0.1789], ["Ga", 0.0, 0.5, 0.2205], ["Ga", 0.1667, 0.8333, 0.2205], ["Ga", 0.0, 0.0, 0.2205], ["Ga", 0.1667, 0.3333, 0.2205], ["Ga", 0.3333, 0.6667, 0.2205], ["Ga", 0.3333, 0.1667, 0.2205], ["Ga", 0.5, 0.5, 0.2205], ["Ga", 0.6667, 0.8333, 0.2205], ["Ga", 0.5, 0.0, 0.2205], ["Ga", 0.6667, 0.3333, 0.2205], ["Ga", 0.8333, 0.6667, 0.2205], ["Ga", 0.8333, 0.1667, 0.2205], ["N", 0.1667, 0.6667, 0.2341], ["N", 0.3333, 1.0, 0.2341], ["N", 0.1667, 0.1667, 0.2341], ["N", 0.3333, 0.5, 0.2341], ["N", 0.5, 0.8333, 0.2341], ["N", 0.5, 0.3333, 0.2341], ["N", 0.6667, 0.6667, 0.2341], ["N", 0.8333, 1.0, 0.2341], ["N", 0.6667, 0.1667, 0.2341], ["N", 0.8333, 0.5, 0.2341], ["N", 0.0, 0.8333, 0.2341], ["N", 1.0, 0.3333, 0.2341], ["H", 0.3333, 1.0, 0.2557], ["H", 0.1667, 0.1667, 0.2557], ["H", 0.3333, 0.5, 0.2557], ["H", 0.5, 0.8333, 0.2557], ["H", 0.6667, 0.6667, 0.2557], ["H", 0.6667, 0.1667, 0.2557], ["H", 0.8333, 0.5, 0.2557], ["H", 0.0, 0.8333, 0.2557], ["H", 1.0, 0.3333, 0.2557], ["O", 0.4786, 0.6396, 0.9072], ["O", 0.1089, 0.2045, 0.8062], ["O", 0.2922, 0.1483, 0.6377], ["O", 0.3867, 0.7471, 0.8511], ["Nb", 0.9968, 0.8529, 0.9354], ["O", 0.5065, 0.5117, 0.6348], ["O", 0.166, 0.4785, 0.9145], ["O", 0.952, 0.9765, 0.6836], ["Hf", 0.9878, 0.3167, 0.9346], ["Nb", 0.3104, 0.9678, 0.6591], ["Nb", 0.5777, 0.2499, 0.8709], ["O", 0.4218, 0.2575, 0.8603], ["O", 0.2483, 0.2883, 0.6984], ["Hf", 0.8922, 0.0346, 0.8794], ["Hf", 0.6185, 0.7302, 0.7197], ["O", 0.8613, 0.2578, 0.7976], ["O", 0.548, 0.8527, 0.7294], ["O", 0.6545, 0.3595, 0.9051], ["Nb", 0.9438, 0.3322, 0.6595], ["O", 0.345, 0.3356, 0.914], ["O", 0.9995, 0.418, 0.7473], ["O", 0.6733, 0.8523, 0.9602], ["O", 0.6788, 0.5733, 0.9222], ["O", 0.125, 0.4763, 0.8313], ["Hf", 0.4105, 0.9123, 0.7243], ["O", 0.8964, 0.3943, 0.9119], ["O", 0.1146, 0.9611, 0.7983], ["O", 0.3322, 0.8269, 0.9101], ["O", 0.4275, 0.1502, 0.9088], ["O", 0.7028, 0.3746, 0.8453], ["O", 0.4649, 0.4638, 0.9622], ["O", 0.2815, 0.4655, 0.7377], ["Hf", 0.8388, 0.8496, 0.6508], ["O", 0.14, 0.3106, 0.637], ["O", 0.0587, 0.475, 0.694], ["O", 0.6718, 0.2037, 0.7422], ["O", 0.7787, 0.317, 0.6793], ["O", 0.1569, 0.3414, 0.9601], ["O", 0.9849, 0.6902, 0.7599], ["Hf", 0.0945, 0.3386, 0.7201], ["O", 0.5357, 0.3625, 0.7043], ["O", 0.0005, 0.2257, 0.6834], ["Hf", 0.8261, 0.5025, 0.9325], ["Hf", 0.2575, 0.15, 0.888], ["O", 0.682, 0.764, 0.6799], ["O", 0.8307, 0.1959, 0.9648], ["O", 0.572, 0.0296, 0.9145], ["Nb", 0.1974, 0.66, 0.8432], ["O", 0.8653, 0.1543, 0.8537], ["O", 0.095, 0.1688, 0.8812], ["O", 0.9946, 0.0163, 0.6313], ["Nb", 0.0578, 0.881, 0.8351], ["O", 0.1407, 0.9735, 0.7465], ["O", 0.3679, 0.6703, 0.6361], ["Hf", 0.5025, 0.3308, 0.9359], ["O", 0.5397, 0.0678, 0.8604], ["O", 0.1873, 0.7795, 0.8143], ["O", 0.3464, 0.2685, 0.7555], ["Hf", 0.8157, 0.3456, 0.767], ["O", 0.999, 0.9738, 0.9627], ["Hf", 0.9966, 0.2717, 0.8244], ["Nb", 0.6606, 0.6904, 0.8966], ["O", 0.8656, 0.8484, 0.908], ["O", 0.8354, 0.1897, 0.634], ["O", 0.497, 0.0961, 0.6997], ["O", 0.1897, 0.8344, 0.9582], ["O", 0.8807, 0.6856, 0.9616], ["O", 0.8175, 0.7919, 0.7335], ["Hf", 0.7763, 0.6196, 0.7604], ["O", 0.6576, 0.8165, 0.6317], ["O", 0.198, 0.9786, 0.8602], ["O", 0.6729, 0.8807, 0.885], ["O", 0.4491, 0.5811, 0.6932], ["O", 0.9483, 0.6802, 0.8394], ["O", 0.7974, 0.472, 0.7318], ["Hf", 0.1848, 0.8444, 0.7724], ["O", 0.1962, 0.0165, 0.6847], ["O", 0.519, 0.0046, 0.9648], ["O", 0.574, 0.5584, 0.7431], ["O", 0.4708, 0.0291, 0.6351], ["Hf", 0.0234, 0.5935, 0.7217], ["O", 0.6766, 0.3745, 0.9618], ["Nb", 0.5009, 0.6478, 0.6553], ["O", 0.1338, 0.6504, 0.8785], ["Hf", 0.754, 0.5659, 0.828], ["O", 0.2148, 0.7418, 0.737], ["O", 0.9947, 0.6846, 0.917], ["O", 0.3817, 0.1622, 0.9617], ["Hf", 0.3731, 0.9927, 0.9368], ["O", 0.0043, 0.482, 0.6346], ["Hf", 0.4996, 0.8963, 0.8808], ["Nb", 0.6434, 0.2766, 0.7076], ["O", 0.1698, 0.9858, 0.9181], ["O", 0.3103, 0.6459, 0.9578], ["Hf", 0.3333, 0.4954, 0.9359], ["O", 0.9893, 0.7202, 0.6978], ["O", 0.7549, 0.4615, 0.7895], ["O", 0.3795, 0.9711, 0.762], ["O", 0.0397, 0.1688, 0.7445], ["Hf", 0.136, 0.155, 0.6629], ["Hf", 0.0197, 0.8954, 0.7123], ["Hf", 0.1592, 0.6548, 0.9244], ["O", 0.9268, 0.9216, 0.848], ["Hf", 0.6979, 0.0218, 0.9428], ["O", 0.3211, 0.8463, 0.6847], ["Hf", 0.1546, 0.1374, 0.7711], ["Nb", 0.3952, 0.3932, 0.7255], ["O", 0.9988, 0.5007, 0.9586], ["O", 0.8766, 0.1178, 0.9177], ["O", 0.8454, 0.6958, 0.6338], ["O", 0.7494, 0.6859, 0.7975], ["O", 0.6645, 0.6148, 0.8621], ["O", 0.1787, 0.8458, 0.6341]]}, "structure_after_r2scan": {"lattice_angstrom": [[9.567, 5.524, 0.0], [-9.567, 5.524, 0.0], [0.0, 0.0, 47.119]], "sites_fractional": [["Ga", 0.0024, 0.4996, 0.5957], ["Ga", 0.1653, 0.8353, 0.5953], ["Ga", 0.0018, 0.0045, 0.5928], ["Ga", 0.1622, 0.3316, 0.5984], ["Ga", 0.3338, 0.6681, 0.5969], ["Ga", 0.3249, 0.163, 0.5989], ["Ga", 0.4989, 0.5012, 0.5952], ["Ga", 0.6625, 0.8336, 0.593], ["Ga", 0.4935, 0.0038, 0.5973], ["Ga", 0.6657, 0.3329, 0.5897], ["Ga", 0.8335, 0.6698, 0.5954], ["Ga", 0.834, 0.1684, 0.5953], ["N", 0.1677, 0.668, 0.5827], ["N", 0.3301, 0.0035, 0.5816], ["N", 0.1683, 0.1717, 0.5816], ["N", 0.3304, 0.4992, 0.583], ["N", 0.4963, 0.8379, 0.5824], ["N", 0.4962, 0.3311, 0.5835], ["N", 0.6646, 0.6654, 0.5809], ["N", 0.8305, 0.0011, 0.5812], ["N", 0.6644, 0.1654, 0.582], ["N", 0.834, 0.5014, 0.5825], ["N", 0.9999, 0.8347, 0.581], ["N", 1.0, 0.3335, 0.5814], ["Ga", 0.1676, 0.6673, 0.541], ["Ga", 0.3328, 0.0009, 0.5409], ["Ga", 0.1678, 0.1684, 0.5407], ["Ga", 0.3317, 0.4994, 0.5413], ["Ga", 0.4985, 0.834, 0.5408], ["Ga", 0.497, 0.3323, 0.5405], ["Ga", 0.6666, 0.6663, 0.5401], ["Ga", 0.8332, 0.0005, 0.54], ["Ga", 0.6662, 0.1644, 0.5401], ["Ga", 0.8352, 0.5018, 0.5401], ["Ga", 0.0007, 0.8338, 0.5401], ["Ga", 0.001, 0.3332, 0.5406], ["N", 0.0, 0.5, 0.5268], ["N", 0.1667, 0.8333, 0.5268], ["N", 0.0, 0.0, 0.5268], ["N", 0.1667, 0.3333, 0.5268], ["N", 0.3333, 0.6667, 0.5268], ["N", 0.3333, 0.1667, 0.5268], ["N", 0.5, 0.5, 0.5268], ["N", 0.6667, 0.8333, 0.5268], ["N", 0.5, 0.0, 0.5268], ["N", 0.6667, 0.3333, 0.5268], ["N", 0.8333, 0.6667, 0.5268], ["N", 0.8333, 0.1667, 0.5268], ["Ga", 0.0, 0.5, 0.4852], ["Ga", 0.1667, 0.8333, 0.4852], ["Ga", 0.0, 0.0, 0.4852], ["Ga", 0.1667, 0.3333, 0.4852], ["Ga", 0.3333, 0.6667, 0.4852], ["Ga", 0.3333, 0.1667, 0.4852], ["Ga", 0.5, 0.5, 0.4852], ["Ga", 0.6667, 0.8333, 0.4852], ["Ga", 0.5, 0.0, 0.4852], ["Ga", 0.6667, 0.3333, 0.4852], ["Ga", 0.8333, 0.6667, 0.4852], ["Ga", 0.8333, 0.1667, 0.4852], ["N", 0.1667, 0.6667, 0.4716], ["N", 0.3333, 1.0, 0.4716], ["N", 0.1667, 0.1667, 0.4716], ["N", 0.3333, 0.5, 0.4716], ["N", 0.5, 0.8333, 0.4716], ["N", 0.5, 0.3333, 0.4716], ["N", 0.6667, 0.6667, 0.4716], ["N", 0.8333, 1.0, 0.4716], ["N", 0.6667, 0.1667, 0.4716], ["N", 0.8333, 0.5, 0.4716], ["N", 0.0, 0.8333, 0.4716], ["N", 1.0, 0.3333, 0.4716], ["Ga", 0.1667, 0.6667, 0.4301], ["Ga", 0.3333, 1.0, 0.4301], ["Ga", 0.1667, 0.1667, 0.4301], ["Ga", 0.3333, 0.5, 0.4301], ["Ga", 0.5, 0.8333, 0.4301], ["Ga", 0.5, 0.3333, 0.4301], ["Ga", 0.6667, 0.6667, 0.4301], ["Ga", 0.8333, 1.0, 0.4301], ["Ga", 0.6667, 0.1667, 0.4301], ["Ga", 0.8333, 0.5, 0.4301], ["Ga", 0.0, 0.8333, 0.4301], ["Ga", 1.0, 0.3333, 0.4301], ["N", 0.0, 0.5, 0.4165], ["N", 0.1667, 0.8333, 0.4165], ["N", 0.0, 0.0, 0.4165], ["N", 0.1667, 0.3333, 0.4165], ["N", 0.3333, 0.6667, 0.4165], ["N", 0.3333, 0.1667, 0.4165], ["N", 0.5, 0.5, 0.4165], ["N", 0.6667, 0.8333, 0.4165], ["N", 0.5, 0.0, 0.4165], ["N", 0.6667, 0.3333, 0.4165], ["N", 0.8333, 0.6667, 0.4165], ["N", 0.8333, 0.1667, 0.4165], ["Ga", 0.0, 0.5, 0.375], ["Ga", 0.1667, 0.8333, 0.375], ["Ga", 0.0, 0.0, 0.375], ["Ga", 0.1667, 0.3333, 0.375], ["Ga", 0.3333, 0.6667, 0.375], ["Ga", 0.3333, 0.1667, 0.375], ["Ga", 0.5, 0.5, 0.375], ["Ga", 0.6667, 0.8333, 0.375], ["Ga", 0.5, 0.0, 0.375], ["Ga", 0.6667, 0.3333, 0.375], ["Ga", 0.8333, 0.6667, 0.375], ["Ga", 0.8333, 0.1667, 0.375], ["N", 0.1667, 0.6667, 0.3614], ["N", 0.3333, 1.0, 0.3614], ["N", 0.1667, 0.1667, 0.3614], ["N", 0.3333, 0.5, 0.3614], ["N", 0.5, 0.8333, 0.3614], ["N", 0.5, 0.3333, 0.3614], ["N", 0.6667, 0.6667, 0.3614], ["N", 0.8333, 1.0, 0.3614], ["N", 0.6667, 0.1667, 0.3614], ["N", 0.8333, 0.5, 0.3614], ["N", 0.0, 0.8333, 0.3614], ["N", 1.0, 0.3333, 0.3614], ["H", 0.3333, 1.0, 0.3398], ["H", 0.1667, 0.1667, 0.3398], ["H", 0.3333, 0.5, 0.3398], ["H", 0.5, 0.8333, 0.3398], ["H", 0.6667, 0.6667, 0.3398], ["H", 0.6667, 0.1667, 0.3398], ["H", 0.8333, 0.5, 0.3398], ["H", 0.0, 0.8333, 0.3398], ["H", 1.0, 0.3333, 0.3398], ["Ga", 0.0028, 0.5008, 0.9984], ["Ga", 0.1678, 0.8303, 0.9987], ["Ga", 0.0012, 0.998, 0.0009], ["Ga", 0.1675, 0.3321, 0.9989], ["Ga", 0.3321, 0.6638, 0.9971], ["Ga", 0.3381, 0.1633, 0.9996], ["Ga", 0.4985, 0.4949, 0.0003], ["Ga", 0.6673, 0.8312, 0.9993], ["Ga", 0.5011, 0.9985, 0.0034], ["Ga", 0.6693, 0.3359, 0.0009], ["Ga", 0.8385, 0.6679, 0.9997], ["Ga", 0.836, 0.1712, 0.0034], ["N", 0.1684, 0.6655, 0.0125], ["N", 0.3316, 0.9957, 0.0141], ["N", 0.1706, 0.1664, 0.0124], ["N", 0.3334, 0.4993, 0.013], ["N", 0.4988, 0.8275, 0.0135], ["N", 0.5008, 0.331, 0.0143], ["N", 0.6681, 0.6642, 0.0123], ["N", 0.8346, 0.0003, 0.0138], ["N", 0.6674, 0.1691, 0.0149], ["N", 0.8378, 0.5011, 0.0136], ["N", 0.004, 0.8329, 0.014], ["N", 0.0049, 0.3369, 0.0139], ["Ga", 0.1672, 0.6666, 0.0542], ["Ga", 0.332, 0.9991, 0.0552], ["Ga", 0.1677, 0.1673, 0.0544], ["Ga", 0.3331, 0.5004, 0.0544], ["Ga", 0.4991, 0.831, 0.0548], ["Ga", 0.4999, 0.3329, 0.0552], ["Ga", 0.667, 0.6663, 0.0545], ["Ga", 0.8333, 0.9994, 0.0552], ["Ga", 0.6666, 0.1676, 0.0559], ["Ga", 0.8346, 0.5004, 0.0548], ["Ga", 0.001, 0.833, 0.055], ["Ga", 0.0017, 0.3352, 0.0551], ["N", 0.0, 0.5, 0.0687], ["N", 0.1667, 0.8333, 0.0687], ["N", 0.0, 0.0, 0.0687], ["N", 0.1667, 0.3333, 0.0687], ["N", 0.3333, 0.6667, 0.0687], ["N", 0.3333, 0.1667, 0.0687], ["N", 0.5, 0.5, 0.0687], ["N", 0.6667, 0.8333, 0.0687], ["N", 0.5, 0.0, 0.0687], ["N", 0.6667, 0.3333, 0.0687], ["N", 0.8333, 0.6667, 0.0687], ["N", 0.8333, 0.1667, 0.0687], ["Ga", 0.0, 0.5, 0.1102], ["Ga", 0.1667, 0.8333, 0.1102], ["Ga", 0.0, 0.0, 0.1102], ["Ga", 0.1667, 0.3333, 0.1102], ["Ga", 0.3333, 0.6667, 0.1102], ["Ga", 0.3333, 0.1667, 0.1102], ["Ga", 0.5, 0.5, 0.1102], ["Ga", 0.6667, 0.8333, 0.1102], ["Ga", 0.5, 0.0, 0.1102], ["Ga", 0.6667, 0.3333, 0.1102], ["Ga", 0.8333, 0.6667, 0.1102], ["Ga", 0.8333, 0.1667, 0.1102], ["N", 0.1667, 0.6667, 0.1238], ["N", 0.3333, 1.0, 0.1238], ["N", 0.1667, 0.1667, 0.1238], ["N", 0.3333, 0.5, 0.1238], ["N", 0.5, 0.8333, 0.1238], ["N", 0.5, 0.3333, 0.1238], ["N", 0.6667, 0.6667, 0.1238], ["N", 0.8333, 1.0, 0.1238], ["N", 0.6667, 0.1667, 0.1238], ["N", 0.8333, 0.5, 0.1238], ["N", 0.0, 0.8333, 0.1238], ["N", 1.0, 0.3333, 0.1238], ["Ga", 0.1667, 0.6667, 0.1654], ["Ga", 0.3333, 1.0, 0.1654], ["Ga", 0.1667, 0.1667, 0.1654], ["Ga", 0.3333, 0.5, 0.1654], ["Ga", 0.5, 0.8333, 0.1654], ["Ga", 0.5, 0.3333, 0.1654], ["Ga", 0.6667, 0.6667, 0.1654], ["Ga", 0.8333, 1.0, 0.1654], ["Ga", 0.6667, 0.1667, 0.1654], ["Ga", 0.8333, 0.5, 0.1654], ["Ga", 0.0, 0.8333, 0.1654], ["Ga", 1.0, 0.3333, 0.1654], ["N", 0.0, 0.5, 0.1789], ["N", 0.1667, 0.8333, 0.1789], ["N", 0.0, 0.0, 0.1789], ["N", 0.1667, 0.3333, 0.1789], ["N", 0.3333, 0.6667, 0.1789], ["N", 0.3333, 0.1667, 0.1789], ["N", 0.5, 0.5, 0.1789], ["N", 0.6667, 0.8333, 0.1789], ["N", 0.5, 0.0, 0.1789], ["N", 0.6667, 0.3333, 0.1789], ["N", 0.8333, 0.6667, 0.1789], ["N", 0.8333, 0.1667, 0.1789], ["Ga", 0.0, 0.5, 0.2205], ["Ga", 0.1667, 0.8333, 0.2205], ["Ga", 0.0, 0.0, 0.2205], ["Ga", 0.1667, 0.3333, 0.2205], ["Ga", 0.3333, 0.6667, 0.2205], ["Ga", 0.3333, 0.1667, 0.2205], ["Ga", 0.5, 0.5, 0.2205], ["Ga", 0.6667, 0.8333, 0.2205], ["Ga", 0.5, 0.0, 0.2205], ["Ga", 0.6667, 0.3333, 0.2205], ["Ga", 0.8333, 0.6667, 0.2205], ["Ga", 0.8333, 0.1667, 0.2205], ["N", 0.1667, 0.6667, 0.2341], ["N", 0.3333, 1.0, 0.2341], ["N", 0.1667, 0.1667, 0.2341], ["N", 0.3333, 0.5, 0.2341], ["N", 0.5, 0.8333, 0.2341], ["N", 0.5, 0.3333, 0.2341], ["N", 0.6667, 0.6667, 0.2341], ["N", 0.8333, 1.0, 0.2341], ["N", 0.6667, 0.1667, 0.2341], ["N", 0.8333, 0.5, 0.2341], ["N", 0.0, 0.8333, 0.2341], ["N", 1.0, 0.3333, 0.2341], ["H", 0.3333, 1.0, 0.2557], ["H", 0.1667, 0.1667, 0.2557], ["H", 0.3333, 0.5, 0.2557], ["H", 0.5, 0.8333, 0.2557], ["H", 0.6667, 0.6667, 0.2557], ["H", 0.6667, 0.1667, 0.2557], ["H", 0.8333, 0.5, 0.2557], ["H", 0.0, 0.8333, 0.2557], ["H", 1.0, 0.3333, 0.2557], ["O", 0.4788, 0.637, 0.9062], ["O", 0.1113, 0.2119, 0.8052], ["O", 0.291, 0.1502, 0.6375], ["O", 0.3608, 0.7342, 0.8496], ["Nb", 0.9929, 0.8468, 0.9353], ["O", 0.509, 0.5134, 0.635], ["O", 0.1673, 0.4639, 0.9135], ["O", 0.9513, 0.9757, 0.684], ["Hf", 0.9859, 0.3063, 0.9338], ["Nb", 0.312, 0.9707, 0.6592], ["Nb", 0.5744, 0.2361, 0.8709], ["O", 0.4203, 0.2464, 0.8605], ["O", 0.2477, 0.2892, 0.698], ["Hf", 0.8846, 0.0279, 0.878], ["Hf", 0.6184, 0.7322, 0.7199], ["O", 0.8449, 0.2306, 0.7932], ["O", 0.5484, 0.8571, 0.728], ["O", 0.6548, 0.3428, 0.9057], ["Nb", 0.9456, 0.3343, 0.659], ["O", 0.3459, 0.3274, 0.9136], ["O", 0.9963, 0.4178, 0.7463], ["O", 0.6733, 0.8495, 0.9605], ["O", 0.6733, 0.5618, 0.921], ["O", 0.1002, 0.4755, 0.8255], ["Hf", 0.4131, 0.9191, 0.723], ["O", 0.9137, 0.4075, 0.9115], ["O", 0.1138, 0.967, 0.7971], ["O", 0.3132, 0.8075, 0.9085], ["O", 0.425, 0.1368, 0.9087], ["O", 0.7012, 0.3616, 0.8452], ["O", 0.4626, 0.4545, 0.9619], ["O", 0.2793, 0.4683, 0.7372], ["Hf", 0.8402, 0.845, 0.6515], ["O", 0.1371, 0.31, 0.6369], ["O", 0.0583, 0.4757, 0.6931], ["O", 0.6649, 0.1981, 0.7389], ["O", 0.7785, 0.3198, 0.6778], ["O", 0.1535, 0.3334, 0.9596], ["O", 0.9849, 0.6964, 0.7576], ["Hf", 0.0932, 0.3392, 0.7196], ["O", 0.5357, 0.3685, 0.7033], ["O", 0.9987, 0.225, 0.683], ["Hf", 0.8209, 0.4962, 0.9325], ["Hf", 0.2547, 0.1407, 0.8886], ["O", 0.6832, 0.7595, 0.6803], ["O", 0.8297, 0.1903, 0.9643], ["O", 0.5547, 0.9962, 0.9143], ["Nb", 0.1725, 0.6525, 0.841], ["O", 0.8719, 0.1563, 0.8524], ["O", 0.086, 0.1505, 0.8848], ["O", 0.9915, 0.0135, 0.6315], ["Nb", 0.0567, 0.8799, 0.8333], ["O", 0.1426, 0.9798, 0.7454], ["O", 0.3707, 0.6711, 0.6358], ["Hf", 0.4984, 0.3174, 0.9359], ["O", 0.5348, 0.0529, 0.861], ["O", 0.1856, 0.7866, 0.812], ["O", 0.3482, 0.2726, 0.7552], ["Hf", 0.8086, 0.3351, 0.7648], ["O", 0.9967, 0.97, 0.9623], ["Hf", 0.9857, 0.2682, 0.8209], ["Nb", 0.6604, 0.6825, 0.8952], ["O", 0.857, 0.8396, 0.9081], ["O", 0.8353, 0.1905, 0.6338], ["O", 0.4905, 0.0998, 0.6967], ["O", 0.1816, 0.8307, 0.9587], ["O", 0.8742, 0.6797, 0.9612], ["O", 0.8159, 0.7913, 0.7339], ["Hf", 0.7745, 0.6158, 0.7604], ["O", 0.661, 0.817, 0.6321], ["O", 0.1942, 0.9746, 0.8587], ["O", 0.6672, 0.8665, 0.8802], ["O", 0.4496, 0.5818, 0.6935], ["O", 0.9579, 0.6748, 0.8386], ["O", 0.7945, 0.4706, 0.7309], ["Hf", 0.1868, 0.8505, 0.7708], ["O", 0.1945, 0.0153, 0.6843], ["O", 0.515, 0.0017, 0.9647], ["O", 0.5727, 0.5602, 0.7434], ["O", 0.4716, 0.0338, 0.6346], ["Hf", 0.0225, 0.5956, 0.7208], ["O", 0.674, 0.368, 0.962], ["Nb", 0.5026, 0.6491, 0.6556], ["O", 0.1123, 0.6249, 0.877], ["Hf", 0.7612, 0.5559, 0.828], ["O", 0.2156, 0.7474, 0.7353], ["O", 0.9865, 0.6791, 0.9165], ["O", 0.3756, 0.1516, 0.9613], ["Hf", 0.3631, 0.9741, 0.936], ["O", 0.0065, 0.4834, 0.634], ["Hf", 0.4877, 0.8738, 0.8796], ["Nb", 0.6403, 0.2795, 0.7055], ["O", 0.1668, 0.974, 0.9175], ["O", 0.3133, 0.6376, 0.9578], ["Hf", 0.3357, 0.4913, 0.9353], ["O", 0.9842, 0.7187, 0.6966], ["O", 0.7607, 0.4563, 0.7887], ["O", 0.3811, 0.9778, 0.7604], ["O", 0.0385, 0.1703, 0.7439], ["Hf", 0.1343, 0.1538, 0.6632], ["Hf", 0.0146, 0.8914, 0.7128], ["Hf", 0.1405, 0.6307, 0.921], ["O", 0.9232, 0.9156, 0.8467], ["Hf", 0.69, 0.0144, 0.9432], ["O", 0.3229, 0.846, 0.6835], ["Hf", 0.1555, 0.1419, 0.7704], ["Nb", 0.3943, 0.3972, 0.7252], ["O", 0.9972, 0.4944, 0.9585], ["O", 0.859, 0.112, 0.9157], ["O", 0.8441, 0.6918, 0.6334], ["O", 0.7546, 0.6787, 0.7983], ["O", 0.6695, 0.6056, 0.8611], ["O", 0.1799, 0.8491, 0.6339]]}, "definitions": "The barrier for holes is the channel's valence edge less the insulator's, and that for electrons is the insulator's conduction edge less the channel's. By our own rule, the glass's valence edge passes over one filled level for every 20 anions, which in oxides usually puts it 0.2 to 0.7 eV under the highest, and with nitrogen can put it further. Its conduction edge passes over up to as many empty levels that are spread over fewer than ten atoms.", "run_times": ["r²SCAN and HSE06 on the channel's crystal (4 atoms): 11 s on 16 vCPUs (Intel Xeon).", "melt, quench and vibrations of the glass with PET-MAD, 6 runs (104 atoms): 2,087 to 2,902 s each on 4 vCPUs (AMD EPYC).", "r²SCAN relaxation of the glass in the DFT code, 6 runs (104 atoms): 132 to 905 s each on 16 vCPUs (AMD EPYC, Intel Xeon).", "levels of the glass in the DFT code, once with HSE06 and twice with dielectric-dependent PBE0, 6 runs (104 atoms): 396 to 592 s each on 16 vCPUs (AMD EPYC, Intel Xeon).", "melt and quench of the insulator on the channel with PET-MAD, 10 runs (281 atoms): 957 to 2,094 s each on 16 vCPUs (AMD EPYC).", "r²SCAN relaxation of the stack in the DFT code, 10 runs (371 atoms): 484 to 1,614 s each on 16 vCPUs (Intel Xeon)."]}